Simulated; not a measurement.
{"formula": "TiTaAuC", "space_group": "R3m", "property": "Mössbauer parameters", "of": {"nucleus": "197Au"}, "method": {"name": "r²SCAN", "program": "dft", "known_error": "Those of linear gold(I) were 11 to 38% too small, and those of square-planar gold(III) up to 1.9 mm/s off, most of all where the measured one is near zero."}, "notes": ["Spin–orbit coupling is left out, which can move the gradients at and beside Ta and Au. In our tests it moved some heavy elements' by next to nothing, and Bi's in Bi₂Se₃ by over half.", "The line was fitted to shifts from −1.47 to +2.45 mm/s, so one outside that range may be further off."], "values": {"sites": {"Au": {"isomer_shift_mm_per_s": null, "quadrupole_splitting_mm_per_s": -3.93, "Vzz_1e21_V_per_m2": -37.0, "asymmetry": 0, "Vzz_axis": "along c"}}}, "structure": {"cell": {"a": 3.109, "c": 20.538}, "sites": [["Ti", "3a", 0, 0, 0], ["Ta", "3a", 0, 0, 0.2194], ["Au", "3a", 0, 0, 0.7752], ["C", "3a", 0, 0, 0.6102]], "relaxed_in": "r²SCAN", "starting_structure": "a calculated one from the Alexandria database"}, "ground_state": {"method": "r²SCAN", "program": "dft", "energy_above_hull_meV_per_atom": 101, "magnetic_order": "none"}, "notes_on_the_results": {"notes": ["The parameters are for atoms at rest. Velocities are for the γ ray of 77.3 keV. The splitting has the sign of eQVzz, for the ground level's tabulated quadrupole moment Q of +547 mb (Stone, IAEA, INDC(NDS)-0833, 2021).", "At Au the isomer shift comes out as +3.83 mm/s.", "By Löwdin's projections in the DFT code, Au's d orbitals hold 9.58 electrons, and dxy + dx²−y² − (dxz + dyz)/2 − dz² is +0.07, with z along the axis of Vzz. These counts move charge from anions to cations, so they compare only between sites with like neighbours, and to about 0.03 electron. A positive imbalance makes Vzz more positive, but uneven p orbitals, which aren't counted, often outweigh it.", "The isomer shift is against a source in Pt, from the density at the nucleus by a straight line that is fitted to the measured shifts of 12 sites. It misses those by nearly a fifth of their range, so the shift isn't given as a value."]}, "run_times": {"this_property": ["r²SCAN single point with electric field gradients (4 atoms, 19,494 k-points): 5.0 min on 4 vCPUs (Intel Xeon).", "r²SCAN single point with electric field gradients on a coarser k-mesh as a check (4 atoms, 7,744 k-points): 47 s on 4 vCPUs (Intel Xeon).", "r²SCAN single point (4 atoms, 4,624 k-points): 38 s on 4 vCPUs (AMD EPYC).", "Together these used 26 vCPU-minutes."]}}